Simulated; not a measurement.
{"formula": "Sr2FeRhO6", "space_group": "Fm-3m", "property": "electric field gradients and quadrupole couplings", "method": {"name": "r²SCAN+U (U = 2.5 eV on Fe)", "program": "dft", "known_error": "In our tests on 74 crystals, none a known magnet or with a U, 83 quadrupole couplings lay typically 10% from the measured ones, but small ones can be far off, and in four salts with nearly degenerate d orbitals Fe's Mössbauer splittings were mostly 1.6 to 3 times too large."}, "notes": ["The gradients are for atoms at rest. Vzz is the tensor's principal value of largest size. A coupling is the size of eQVzz/h, for the isotope's tabulated quadrupole moment Q (Stone, IAEA, INDC(NDS)-0833, 2021).", "The gradients are those of the magnetic state, whose order, uneven filling of the orbitals or slight distortion can give a site a gradient or an asymmetry that the structure's symmetry forbids. Where it makes a site's atoms differ, the largest is given. An NQR line leaves out the hyperfine field of that order, which would split it.", "The remaining notes are on the crystal's structure and ground state.", "r²SCAN+U can choose the wrong magnetic order, or give one to a crystal that really has none."], "caution": "The crystal's structure or ground state is in some doubt; see the notes after the results.", "structure": {"cell": {"a": 7.844}, "sites": [["Sr", "8c", 0.25, 0.25, 0.25], ["Fe", "4a", 0, 0, 0], ["Rh", "4b", 0.5, 0.5, 0.5], ["O", "24e", 0.2521, 0, 0]], "relaxed_in": "r²SCAN+U (U = 2.5 eV on Fe)", "starting_structure": "a calculated one from the Alexandria database"}, "values": {"sites": {"Sr": {"Vzz_1e21_V_per_m2": 0.0}, "Fe": {"Vzz_1e21_V_per_m2": 0.0}, "Rh": {"Vzz_1e21_V_per_m2": 0.0}, "O": {"Vzz_1e21_V_per_m2": 9.42, "asymmetry": 0.0, "Vzz_axis": "along ⟨100⟩ (along its bonds to Fe and Rh)", "isotope": "17O", "quadrupole_coupling_size_MHz": 5.83, "highest_NQR_line_MHz": 1.75}}}, "ground_state": {"method": "r²SCAN+U", "program": "dft", "energy_above_hull_meV_per_atom": 0, "magnetic_order": "ferromagnetic"}, "notes_on_the_results": {"notes": ["Among the atoms of O, Vzz lies along 3 different directions.", "By Löwdin's projections, O's p orbital along the axis of Vzz holds 1.52 electrons, and the two across it 1.73 each on average. These counts move charge from anions to cations, so they compare only between sites with like neighbours, and to about 0.03 electron. In our tests such counts followed large changes of a gradient, but not always those of about 10%.", "The remaining notes are on the crystal's structure and ground state.", "The Rh ions lie on a symmetry axis and, by a rough count from the net moment, may have their d level partly filled. Uniform strains that split it led to no clearly lower state, but no run started from a Jahn–Teller distortion that alternates from ion to ion. So r²SCAN+U could have missed a gap that needs such a distortion, or an order of the orbitals or charges.", "The electrons with a U may settle in several states, and this is the lowest that a search found in this cell.", "The crystal comes out as a metal with its U, which suits insulators: a U favours moments, and an order of charges or orbitals that would open a gap can be missed.", "The ground state leaves out spin–orbit coupling, which is strong on Rh, and can change or remove the moments, and with them the order and any gap."]}, "run_times": {"this_property": ["r²SCAN+U single point with electric field gradients, 2 runs (10 atoms, spin-polarised): 18 s (12×12×12 k-mesh) and 22 s (15×15×15 k-mesh) on 16 vCPUs (AMD EPYC).", "r²SCAN+U single point (10 atoms, 1,024 k-points, spin-polarised): 35 s on 4 vCPUs (AMD EPYC).", "Together these used 13 vCPU-minutes."]}}